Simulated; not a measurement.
{"formula": "Ni3Pd2", "space_group": "R-3m", "property": "surface energy and work function", "of": {"face": "(0 1 -1 2)", "termination": "Pd, with Ni at 0.45 Å beneath it as cut"}, "method": {"name": "r²SCAN on a slab", "program": "dft", "known_error": "In our r²SCAN tests on four faces of Fe and Ni, work functions were 0.25 to 1.0 eV too low, and Fe's mean surface energy matched measurement; other magnets' are untested."}, "notes": ["The slab was started in the crystal's magnetic order, and no other was tried at the face.", "The surface stress is rough: in our test on one face of a metal, it went from 0.8 to 1.9 N/m with the mesh and the thickness.", "The moments are sizes, for each element's outermost atoms, however deep those lie. Each is within a sphere whose radius is about 0.4 of its atom's shortest bond, so a change in that bond at the face changes the value by that alone.", "The cut breaks 28.6 Ni–Ni (2.46 to 2.64 Å), 21.5 Pd–Pd (2.64 to 2.84 Å) and 7.2 Ni–Pd (2.60 Å) bonds per nm², for the two new faces together.", "The slab is bare and stoichiometric. A learned potential (PET-OMat) chose its cut and starting positions, from which r²SCAN relaxed it. A reconstruction may have been missed, and no other thickness was tried.", "The remaining notes are on the crystal's structure and ground state.", "r²SCAN can give a metal moments that are too large, or that the real one lacks, and can choose the wrong order."], "caution": "The crystal's structure or ground state is in some doubt; see the notes after the results.", "values": {"surface_energy_J_per_m2": 1.62, "work_function_eV": 4.78, "tensile_surface_stress_averaged_over_directions_N_per_m": 1.4, "outer_atoms_move_out_from_slab_middle_A": {"Pd": 0.09}, "moment_within_spheres_of_topmost_atoms_μB": {"Ni": 1.11}, "their_moment_within_spheres_in_the_crystal_μB": {"Ni": 1.01}}, "structure": {"cell": {"a": 2.64, "c": 31.405}, "sites": [["Ni", "3a", 0, 0, 0], ["Ni", "6c", 0, 0, 0.3949], ["Pd", "6c", 0, 0, 0.2048]], "relaxed_in": "r²SCAN", "starting_structure": "a calculated one from the Alexandria database", "slab": {"atoms": 50, "thickness_A": 11.3, "surface_cell": {"a": 2.64, "b": 21.16, "gamma": 90.0}}}, "ground_state": {"method": "r²SCAN", "program": "dft", "energy_above_hull_meV_per_atom": 77, "magnetic_order": "antiferromagnetic", "kind_of_order_is_decided_in_this_method": false}, "notes_on_the_results": {"notes": ["Another cut of this face gives 1.73 J/m².", "The remaining notes are on the crystal's structure and ground state.", "The magnetic order is undecided, since the lowest states are too close to rank with confidence."]}, "run_times": {"this_property": ["The learned potential PET-OMat, first guess at the structure, which DFT may not use (10 atoms): 8 s on 4 vCPUs (Intel Xeon).", "The learned potential PET-OMat, screening and relaxations of candidate slabs, 3 runs (at most 96 atoms): from 51 s (1 face) to 2.8 min (14 faces) on 16 vCPUs (AMD EPYC), summing to 4.5 min.", "r²SCAN relaxation in a fixed cell, 5 runs (spin-polarised, cell with vacuum): from 22 s (10 atoms, 196 k-points, 4 steps) to 34 min (50 atoms, 28 k-points, 11 steps) on 16 vCPUs (Intel Xeon), summing to 75 min.", "r²SCAN single point, 8 runs (spin-polarised): from 34 s (10 atoms, 441 k-points, cell with vacuum) to 11 min (50 atoms, 63 k-points, cell with vacuum) on 16 vCPUs (Intel Xeon), summing to 41 min.", "Together these used 32 vCPU-hours.", "These runs were for 5 cuts of its faces together."]}}